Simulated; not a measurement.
{"formula": "FeTi3V2(PO4)6", "space_group": "R3", "property": "magnetic ground state among collinear orders", "method": {"name": "r²SCAN+U (U = 2.5 eV on Fe, 1.4 eV on Ti and 1 eV on V)", "program": "dft", "known_error": "On oxides and halides with a U in our tests, it told rightly whether a magnet has a net moment or is an antiferromagnet in 158 of 184, missed measured ordered moments by 0.3 μB on average, and gave an order to 10 of 11 that really have none. Its competing phases and elements may have used one too. Put on one zero, their energies agreed within 0.13 meV per atom in nine of ten, but about one magnetic run in fifty ended in another state."}, "notes": ["The moments are spins alone, and a site's is that within a sphere whose radius is about 0.4 of its atom's shortest bond.", "A label such as Ti2 counts that element's sites, in the structure's order.", "In our tests on oxides, the gap in r²SCAN with a U missed measured ones by 0.5 eV on average, and was about as often too wide as too narrow."], "caution": "Some of these results are doubtful; see the notes after them.", "structure": {"cell": {"a": 8.609, "c": 20.574}, "sites": [["Fe", "3a", 0, 0, -0.0002], ["Ti", "3a", 0, 0, 0.2108], ["Ti", "3a", 0, 0, 0.5025], ["Ti", "3a", 0, 0, 0.715], ["V", "3a", 0, 0, 0.3583], ["V", "3a", 0, 0, 0.8587], ["P", "9b", 0.0372, 0.3701, 0.7716], ["P", "9b", 0.0432, 0.6718, 0.2738], ["O", "9b", -0.0017, 0.8082, 0.6687], ["O", "9b", 0.0043, 0.1904, 0.1651], ["O", "9b", 0.0204, 0.1831, 0.7818], ["O", "9b", 0.0195, 0.838, 0.2807], ["O", "9b", 0.1234, 0.4574, 0.7092], ["O", "9b", 0.1644, 0.6973, 0.2154], ["O", "9b", 0.1627, 0.6941, 0.5954], ["O", "9b", 0.1624, 0.4906, 0.1037]], "relaxed_in": "r²SCAN+U (U = 2.5 eV on Fe, 1.4 eV on Ti and 1 eV on V)", "starting_structure": "a calculated one from the Materials Project"}, "values": {"magnetic_order": "ferromagnetic", "kind_of_order_is_decided_in_this_method": false, "net_moment_μB_per_formula_unit": 10.0, "magnetisation_T": 0.26, "site_moments_μB": {"Fe": 3.47, "Ti2": 0.04, "Ti3": 0.07, "V1": 2.3, "V2": 2.25}, "list_of_orders": [{"order": "parallel spins", "energy_meV_per_magnetic_atom": 0}, {"order": "spins opposed in none of the Fe–V2 pairs at 2.90 Å, 1/3 of the Fe–V1 pairs at 5.00 Å and half of the V1–V2 pairs at 6.04 Å", "energy_meV_per_magnetic_atom": 0.5}, {"order": "spins opposed in none of the Fe–V2 pairs at 2.90 Å, 2/3 of the Fe–V1 pairs at 5.00 Å and half of the V1–V2 pairs at 6.04 Å", "energy_meV_per_magnetic_atom": 0.5}, {"order": "Fe opposed to V (spins opposed in all of the Fe–V2 pairs at 2.90 Å, all of the Fe–V1 pairs at 5.00 Å and none of the V1–V2 pairs at 6.04 Å)", "energy_meV_per_magnetic_atom": 2.4}]}, "ground_state": {"method": "r²SCAN+U", "program": "dft", "energy_above_hull_meV_per_atom": 24}, "notes_on_the_results": {"notes": ["By their coarse meshes of k-points, the list's energies can be several meV off.", "The magnetic order is undecided, since the lowest states are too close to rank with confidence. One of them has a net moment of 4.0 μB per formula unit, and the values are for another.", "This is the lowest state found from 17 collinear starts. The list's distances and energies, per Fe or V atom, are from rougher runs with fewer k-points, on the structure relaxed from parallel spins. In the rougher runs, an opposed order at +2.5 meV per Fe or V atom has a gap in r²SCAN+U that is 0.11 eV narrower than parallel spins'. The list leaves out further states, from +0.6 up.", "The electrons with a U may settle in several states, and this is the lowest that a search found in this cell."]}}